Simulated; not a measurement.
{"what": "The passage of one Cr atom through monolayer 1H-TaS₂ with one S vacancy in the upper face.", "series": ["Metals through monolayer 1H-TaS₂ with one S vacancy in the upper face (the metal changes)", "Cr through openings in monolayer 1H-TaS₂ (the opening changes)", "Cr through sheets with one chalcogen vacancy in the upper face (the sheet changes)"], "method": "Plane-wave PAW DFT in our DFT code, with a smooth cutoff about 480 eV, Gaussian smearing of 0.1 eV, a dipole correction and a search for lower electronic states at each minimum and top. Structures, and every value that names no other method, are from rev-vdW-DF2 on a shifted 2×2 k-mesh, at its own lattice constant. The values of r²SCAN+rVV10, RPBE are single points at those structures, and not their own minima or saddles. RPBE has no dispersion. In our tests r²SCAN+rVV10 made cells of this sheet magnetic with no guest, which is probably false and makes that method's values noisy. Each value under energies includes the change that rev-vdW-DF2 gave on a shifted 4×4 k-mesh. The periodic cell is neutral, with one guest, and the sheet free-standing, with no substrate, metal film or field. Energies are static, with no zero-point or thermal terms, and with collinear spin and no spin–orbit coupling.", "search": "The learned potential PET-MAD-S 1.6 proposed the structures: it dropped the atom on up to ten spots of each face (or of one, where they're alike) and put it at 16 random places in the sheet, all within 2.5 Å of the defect's middle, and relaxed 15 ways through, of which 3 had their minima relaxed in DFT. The minima and tops given here were then relaxed in rev-vdW-DF2, with every atom free and the cell fixed, the tops by a climbing elastic band. The atom was also dropped into the widest channel, and straight over the potential's best landing, in rev-vdW-DF2 itself. The path is the lowest over all those hops, which may be joined through copies by symmetry. Hops that looked far lower than the highest weren't climbed. No path was tried on which the atom stays behind in place of one of the sheet's, so a lower route may exist.", "lab_check": "The barriers are unchecked, as we found no measured one for a metal's passage through a known opening. Against related measurements, mostly on supported sheets or bulk crystals, r²SCAN+rVV10 missed two of our marks. Taking a top under the free atom's energy plus 0.3 eV as passable, it gave 4 of 5 reported outcomes (3 of them inferred with DFT's help), but not the only one that was blocked, Au at bilayer silica. For K on graphene it gave a binding 46% (0.46 eV) stronger, and a height just over 7% lower, than those on graphite, against marks of 25% and 7%. It met our marks on 6 bond lengths in graphene's holes (1.2% off on average; 4 are EXAFS fits of N-doped carbon powders) and on adatoms' sites and magnetism (5 of 6 right, but not Co's site).", "known_errors": "The search can miss a lower path or minimum. A second one, with other random starts and twice the effort, moved 5 of 58 random cases' barriers by over 0.1 eV: one down by 0.4 eV (53%), and four up by 8 to 14%. Another learned potential led DFT to a barrier over 0.1 eV lower in 2 of 27 (by 4 to 5%), and to such a deeper minimum in 1 of 28 (by 7% of its binding). Cells about twice as large moved 10 barriers by 0.05 eV on average (1.5% of their mean, but 45% of the smallest), and their binding energies by up to 7%, though the cases that depend most on the k-mesh weren't among them. In 4 cases VASP, on the same structures, differed by up to 0.02 eV in the barrier (at most 8%) and up to 0.13 eV in the binding energy (29% of that one).", "definitions": "A minimum counts if the guest has pulled none of the sheet's atoms from its place and lies within 3.3 Å of the defect's axis, or else only where no other was found. A landing is the lowest such one that an atom dropped from that side relaxed into, which can lie within the sheet, or at which the proposed paths stopped at over 2.1 Å from the middle on that side, if the way from there has the same top. A barrier is the path's top over that landing, so it leaves out the energy to get away again afterwards. The binding energy is the free atom's and the empty sheet's, less that of the deepest minimum that counts, which needn't lie on the path. A height is over the sheet's middle plane, as that lies about the atom. The solid metal is antiferromagnetic bcc Cr.", "empty_sheet": {"cell": "Ta16S31", "unstrained_lattice_constant_A": 3.325, "faces_are_alike": false, "widest_straight_channel_radius_to_the_nuclei_A": 1.9, "cell_moment_muB": {"rev-vdW-DF2": 0.0, "r²SCAN+rVV10": 0.07, "RPBE": 0.0}, "work_function_of_the_upper_face_eV": 5.92, "about": "This is the lowest form that was found from starts near the plain cut. One whose atoms have hopped to other sites could be lower.", "largest_move_as_the_opening_relaxed_A": 0.66}, "free_atom_moment_muB": {"rev-vdW-DF2": 6.0, "r²SCAN+rVV10": 6.0, "RPBE": 6.0}, "outcome": "A trap lies on the path, out of which the atom has to climb about 2.3 eV in rev-vdW-DF2, more than the barrier from above. In rev-vdW-DF2 the cell's moment is 3 μB at the upper landing and 1 at the top, so the barrier assumes that the spin changes freely on the way.", "energies": {"barrier_from_above_eV": {"rev-vdW-DF2": 1.93, "r²SCAN+rVV10": 2.56, "RPBE": 2.0}, "barrier_from_below_eV": {"rev-vdW-DF2": 2.27, "r²SCAN+rVV10": 2.94, "RPBE": 2.24}, "binding_energy_eV": {"rev-vdW-DF2": 3.16, "r²SCAN+rVV10": 2.96, "RPBE": 2.49}, "top_over_the_free_atom_eV": {"rev-vdW-DF2": -0.9, "r²SCAN+rVV10": -0.02, "RPBE": -0.25}, "deepest_minimum_over_the_solid_metal_eV": {"rev-vdW-DF2": 1.17}, "top_over_the_solid_metal_eV": {"rev-vdW-DF2": 3.44}, "deepest_minimum_over_an_adatom_on_the_perfect_sheet_eV": {"rev-vdW-DF2": 0.47, "r²SCAN+rVV10": 0.11, "RPBE": 0.39}, "top_over_an_adatom_on_the_perfect_sheet_eV": {"rev-vdW-DF2": 2.74, "r²SCAN+rVV10": 3.05, "RPBE": 2.63}}, "agreement": {"barrier_from_above": "The 3 functionals span 0.63 eV (33% of rev-vdW-DF2's value), and agree on the sign.", "binding_energy": "The 3 functionals span 0.67 eV (21% of rev-vdW-DF2's value), and agree on the sign.", "top_over_the_free_atom": "The 3 functionals span 0.88 eV (98% of rev-vdW-DF2's value), and agree on the sign."}, "landing_from_above": {"height_A": 1.99, "nearest_neighbours_A": {"S": [2.32, 2.32], "Ta": [2.7, 2.7, 3.21]}, "guest_hirshfeld_moment_muB": 3.28, "guest_bader_charge_e": 0.53, "largest_move_of_a_sheet_atom_A": 0.72, "cell_moment_muB": {"rev-vdW-DF2": 2.89, "r²SCAN+rVV10": 0.58, "RPBE": 3.08}, "about_the_moments": "On the finer k-mesh rev-vdW-DF2 gives the cell 2.64 μB, so these moments, and the splitting of any levels, come partly from the coarser one.", "work_function_of_the_upper_face_eV": 5.66}, "landing_from_below": {"height_A": -2.1, "nearest_neighbours_A": {"S": [2.22, 2.23, 2.23], "Ta": [2.83, 2.83, 2.95]}, "guest_hirshfeld_moment_muB": 2.89, "guest_bader_charge_e": 0.85, "largest_move_of_a_sheet_atom_A": 0.18, "cell_moment_muB": {"rev-vdW-DF2": 3.6, "r²SCAN+rVV10": 5.12, "RPBE": 4.0}, "work_function_of_the_upper_face_eV": 5.87}, "top_of_the_path": {"height_A": -0.57, "nearest_neighbours_A": {"S": [2.19, 2.2, 2.27], "Ta": [2.5, 2.69, 2.87, 3.07]}, "guest_hirshfeld_moment_muB": 1.01, "guest_bader_charge_e": 0.71, "sheet_bonds_opened": ["S–Ta from 2.38 to 3.36 Å", "S–Ta from 2.42 to 3.91 Å", "S–Ta from 2.49 to 4.43 Å", "S–Ta from 2.49 to 3.74 Å"], "sheet_bonds_made": ["S–Ta from 3.89 to 2.41 Å"], "largest_move_of_a_sheet_atom_A": 2.0, "cell_moment_muB": {"rev-vdW-DF2": 1.02, "r²SCAN+rVV10": 2.36, "RPBE": 1.27}, "work_function_of_the_upper_face_eV": 5.72, "energy_of_bending_the_sheet_alone_eV": 3.8}, "path": {"about": "From above to below, in rev-vdW-DF2, without the finer mesh. Energies count from the landing from above, and the images' include the smearing's entropy.", "steps": [{"minimum_eV": 0.0, "height_A": 1.99, "nearest_neighbours_A": {"S": [2.32, 2.32], "Ta": [2.7, 2.7, 3.21]}}, {"hop": "not climbed, as it looked far lower than the highest"}, {"minimum_eV": -0.32, "height_A": 2.03, "nearest_neighbours_A": {"S": [2.22, 2.23, 2.23], "Ta": [2.84, 2.84, 2.94]}}, {"hop": "climbed", "top_eV": 1.08, "images_height_A": [2.03, 1.85, 1.51, 1.37, 1.39, 1.36, 1.22, 0.67, 0.48], "images_eV": [-0.31, -0.07, 0.02, 0.15, 0.65, 1.1, 1.08, 0.72, 0.44], "images_cell_moment_muB": [3.8, 3.6, 3.6, 2.9, 3.5, 3.5, 3.0, 1.6, 1.2]}, {"minimum_eV": 0.42, "height_A": 0.48, "nearest_neighbours_A": {"S": [2.21, 2.24, 2.28, 2.31], "Ta": [2.5, 2.93, 3.06]}}, {"hop": "climbed", "top_eV": 1.95, "images_height_A": [0.48, -0.01, -0.57, -0.97, -1.14, -1.75, -1.97, -2.02, -2.11], "images_eV": [0.44, 1.23, 1.96, 1.74, 1.61, 1.59, 1.12, 0.51, -0.31], "images_cell_moment_muB": [1.2, 1.6, 1.0, 2.2, 1.7, 3.3, 3.3, 3.0, 3.8]}, {"minimum_eV": -0.34, "height_A": -2.1, "nearest_neighbours_A": {"S": [2.22, 2.23, 2.23], "Ta": [2.83, 2.83, 2.95]}}], "crosses_this_far_from_the_axis_A": 2.1, "higher_paths_tops_eV": [2.06, 2.06]}, "structures": {"about": "Cartesian positions in Å, from rev-vdW-DF2, of the guest and of 24 of the sheet's atoms about its way.", "cell": [[13.302, 0.0, 0.0], [-6.651, 11.52, 0.0], [0.0, 0.0, 17.0]], "empty": ["Ta -1.92 1.11 -0.05", "S 0.00 0.00 -0.91", "Ta -3.37 3.79 0.00", "S -1.64 2.89 1.57", "S -1.68 2.93 -1.62", "Ta 0.00 -2.22 -0.06", "S 1.67 -2.86 1.57", "S 1.70 -2.92 -1.63", "Ta 1.93 1.11 -0.06", "S 3.31 -0.02 1.57", "S 3.38 -0.01 -1.63", "Ta 0.00 3.83 -0.02", "S 1.64 2.88 1.57", "S 1.68 2.93 -1.63", "Ta 3.33 -1.92 -0.02", "S -4.97 -2.87 1.56", "S -4.98 -2.88 -1.57", "Ta -4.97 1.02 0.00", "S -3.32 -0.02 1.57", "S -3.37 -0.01 -1.62", "Ta -1.61 -4.81 0.00", "Ta -3.32 -1.92 -0.02", "S -1.67 -2.86 1.57", "S -1.70 -2.92 -1.63"], "landing_from_above": ["Cr -1.10 -0.63 1.94", "Ta -1.66 0.96 -0.17", "S 0.04 0.03 -1.62", "Ta -3.30 3.80 0.02", "S -1.60 2.80 1.52", "S -1.67 2.93 -1.63", "Ta 0.01 -1.91 -0.16", "S 1.63 -2.79 1.52", "S 1.70 -2.91 -1.62", "Ta 1.71 0.98 -0.06", "S 3.25 -0.01 1.57", "S 3.34 0.01 -1.60", "Ta 0.02 3.82 -0.03", "S 1.61 2.81 1.57", "S 1.67 2.89 -1.60", "Ta 3.31 -1.90 -0.03", "S -4.97 -2.87 1.60", "S -4.98 -2.88 -1.54", "Ta -4.99 0.98 0.02", "S -3.30 0.03 1.60", "S -3.36 -0.02 -1.58", "Ta -1.66 -4.82 0.02", "Ta -3.33 -1.93 0.03", "S -1.62 -2.87 1.60", "S -1.69 -2.90 -1.57"], "landing_from_below": ["Cr -1.50 -0.86 -2.11", "Ta -1.93 1.08 -0.09", "S 0.10 0.06 -0.88", "Ta -3.35 3.80 0.00", "S -1.63 2.85 1.55", "S -1.68 2.94 -1.64", "Ta -0.03 -2.21 -0.09", "S 1.65 -2.84 1.55", "S 1.71 -2.92 -1.64", "Ta 1.95 1.12 0.07", "S 3.36 -0.04 1.63", "S 3.37 0.01 -1.57", "Ta -0.01 3.82 -0.01", "S 1.65 2.93 1.63", "S 1.70 2.91 -1.57", "Ta 3.30 -1.92 -0.01", "S -4.96 -2.86 1.53", "S -5.02 -2.90 -1.63", "Ta -5.00 1.00 -0.01", "S -3.32 -0.03 1.52", "S -3.49 0.06 -1.74", "Ta -1.64 -4.83 -0.01", "Ta -3.37 -1.94 -0.10", "S -1.69 -2.86 1.52", "S -1.70 -3.06 -1.74"], "top_of_the_path": ["Cr -2.34 -0.23 -0.55", "Ta -2.58 2.25 -1.55", "S -0.18 0.18 -0.45", "Ta -3.67 3.98 0.57", "S -1.66 2.73 0.65", "S -0.93 3.16 -2.81", "Ta -0.03 -2.11 0.21", "S 1.68 -2.83 1.75", "S 1.60 -2.88 -1.42", "Ta 1.98 1.00 -0.15", "S 3.35 0.02 1.57", "S 3.47 -0.11 -1.63", "Ta 0.15 3.84 -0.55", "S 1.55 2.84 1.33", "S 1.95 2.81 -1.82", "Ta 3.34 -1.95 0.08", "S -5.18 -3.10 1.83", "S -4.92 -2.91 -1.33", "Ta -4.95 0.85 -0.05", "S -3.28 -0.08 1.51", "S -3.59 0.22 -2.28", "Ta -1.65 -4.83 0.14", "Ta -3.37 -2.26 0.50", "S -1.59 -3.06 1.91", "S -1.78 -2.68 -1.37"]}, "run_times": ["relaxation with rev-vdW-DF2 in our DFT code (3 atoms): 9 s on 8 vCPUs (AMD EPYC).", "starting structures, relaxed by the learned potential PET-MAD-S 1.6 (47 atoms): 53 s on 4 vCPUs (AMD EPYC).", "rev-vdW-DF2 relaxations in our DFT code, with searches for lower electronic states, 27 runs (47 to 48 atoms): 70 to 738 s each on 16 vCPUs (AMD EPYC, Intel Xeon).", "a search for resting places and paths, by the learned potential PET-MAD-S 1.6 (48 atoms): 1,041 s on 8 vCPUs (AMD EPYC).", "rev-vdW-DF2 climbing elastic band in our DFT code, with a search for lower electronic states at its top, 6 runs (48 atoms): 655 to 1,890 s each on 16 vCPUs (AMD EPYC, Intel Xeon).", "single points in our DFT code, with searches for lower electronic states, by rev-vdW-DF2, r²SCAN+rVV10, RPBE, 5 runs (1 to 48 atoms): 72 to 1,973 s each on 16 vCPUs (AMD EPYC, Intel Xeon).", "single points in our DFT code, with searches for lower electronic states, by rev-vdW-DF2 (47 atoms): 136 s on 16 vCPUs (AMD EPYC).", "rev-vdW-DF2 relaxation of the solid metal in our DFT code (2 atoms): 17 s on 8 vCPUs (AMD EPYC)."]}